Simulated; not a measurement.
{"formula": "Ag2ZnSiS4", "space_group": "Pmn2_1", "property": "electronic permittivity and Born charges", "method": {"name": "HSE06 perturbation theory, with the ions held, on the structure from r²SCAN", "program": "dft", "known_error": "In our tests of HSE06 on 19 crystals without moments, the electronic permittivity was typically 2% from the measured one, and at worst 35% too low."}, "notes": ["The indices and the reflectance, at normal incidence, hold well below the gap and above the vibrations, and the polarisability is by Clausius and Mossotti's relation. A single permittivity is a mean over directions, and the single index and the reflectance follow from the mean electronic permittivity. The principal indices are listed lowest first, and the birefringence is their spread.", "Tensors have x along a and y in the plane of a and b, and a Born tensor is that of the atom at its site's listed position, with a row for each direction of the field. An element's sites are numbered in the structure's order.", "The structure's stability wasn't tested in HSE06.", "The remaining notes are on the crystal's structure and ground state.", "r²SCAN puts Cu's and Ag's filled d levels too high, so such a compound's gap is typically 0.6 to 1.1 eV too narrow, and can close."], "values": {"electronic_permittivity": 5.42, "refractive_index": 2.33, "principal_refractive_indices": [2.275, 2.345, 2.362], "birefringence": 0.087, "reflectance_below_the_gap": 0.159, "electronic_polarisability_Å3_per_formula_unit": 23.6, "electronic_permittivity_tensor": [[5.18, 0, 0], [0, 5.5, 0], [0, 0, 5.58]], "born_charges_e": [{"site": "Ag", "mean": 1.02, "tensor": [[0.85, -0.01, 0], [-0.03, 1.16, -0.05], [-0.03, -0.02, 1.05]]}, {"site": "Zn", "mean": 2.15, "tensor": [[2.34, 0, 0], [0, 1.82, 0.07], [0, -0.19, 2.3]]}, {"site": "Si", "mean": 2.9, "tensor": [[2.95, 0, 0], [0, 2.65, 0.04], [0, 0.07, 3.08]]}, {"site": "S1", "mean": -1.77, "tensor": [[-1.08, 0, 0], [0, -2.25, -0.64], [0, -0.58, -1.99]]}, {"site": "S2", "mean": -1.81, "tensor": [[-1.16, 0, 0], [0, -1.45, 0.35], [0, 0.33, -2.81]]}, {"site": "S3", "mean": -1.76, "tensor": [[-2.38, -0.29, 0.19], [-0.25, -1.55, 0.27], [0.25, 0.2, -1.35]]}]}, "structure": {"cell": {"a": 7.321, "b": 7.045, "c": 6.444}, "sites": [["Ag", "4b", 0.2395, 0.1662, 0], ["Zn", "2a", 0, 0.3614, 0.4809], ["Si", "2a", 0, 0.6637, 0.9849], ["S", "2a", 0, 0.3909, 0.8452], ["S", "2a", 0, 0.6522, 0.3152], ["S", "4b", 0.2387, 0.8196, 0.8904]], "relaxed_in": "r²SCAN", "starting_structure": "a calculated one from the Open Quantum Materials Database"}, "ground_state": {"method": "r²SCAN", "program": "dft", "energy_above_hull_meV_per_atom": 14, "magnetic_order": "none"}, "notes_on_the_results": {"notes": ["The remaining notes are on the crystal's structure and ground state.", "The crystal lies 14 meV per atom above another structure of this formula, one from the Materials Project in space group Pc."]}, "run_times": {"this_property": ["HSE06 single point (16 atoms, 3×3×3 k-mesh): 22 s on 16 vCPUs (AMD EPYC).", "HSE06 DFPT permittivity and Born charges with their ground state (16 atoms, 3×3×3 k-mesh, 6×6×6 k-mesh for the field's response in a reduced basis, 2×2×2 k-mesh for the exact exchange in that response): 37 min on 32 vCPUs (AMD EPYC).", "Together these used 20 vCPU-hours."]}}